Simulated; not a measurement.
{"formula": "HfZrInC", "space_group": "R3m", "property": "plasma frequency and Fermi velocity", "method": {"name": "r²SCAN", "program": "The DFT code and BoltzTraP2 26.3.1", "known_error": "In our tests on 28 metals, its plasma frequencies missed the measured ones by 13% in the median and were mostly too high, most of all in the magnets Fe and FeSn, at 1.7 and 2.6 times the measured."}, "notes": ["BoltzTraP2 interpolated the bands from 319 irreducible k-points. The sums over the Fermi surface are at 300 K, without spin–orbit coupling. The plasma frequency is Drude's, unscreened. All electrons are taken to have one mean free path λ, which isn't calculated. Correlations that make electrons heavier are left out."], "values": {"plasma_frequency_eV": 3.81, "rms_fermi_velocity_1e5_m_per_s": 6.76, "resistivity_times_mean_free_path_1e-16_ohm_m2": 23.3, "lowest_plasma_frequency_eV": 1.4, "highest_plasma_frequency_eV": 4.56, "resistivity_times_mean_free_path_along_best_axis_1e-16_ohm_m2": 16.3, "resistivity_times_mean_free_path_along_worst_axis_1e-16_ohm_m2": 159}, "structure": {"cell": {"a": 3.329, "c": 22.496}, "sites": [["Hf", "3a", 0, 0, 0], ["Zr", "3a", 0, 0, 0.2237], ["In", "3a", 0, 0, 0.4448], ["C", "3a", 0, 0, 0.6148]], "relaxed_in": "r²SCAN", "starting_structure": "a calculated one from the Alexandria database"}, "ground_state": {"method": "r²SCAN", "program": "dft", "energy_above_hull_meV_per_atom": 21, "magnetic_order": "none"}, "notes_on_the_results": {"notes": ["The plasma frequency is 4.56 eV in the ab plane and 1.40 along c, with a root mean square of 3.81. On their own k-mesh, these sums have 0.22 states per eV and atom at the Fermi level.", "The resistivity times λ is 16.3 × 10⁻¹⁶ Ω m² in the ab plane and 159 along c, with a harmonic mean of 23.3."]}, "run_times": {"this_property": ["r²SCAN single point with band energies, 3 runs (4 atoms, 722 k-points): from 25 s (bands at 132 k-points) to 62 s (bands at 320 k-points) on 4 vCPUs (Intel Xeon), summing to 2.4 min.", "BoltzTraP2, band interpolation and Boltzmann transport, 2 runs (4 atoms, 3 bands): 6 s (132 irreducible k-points) and 6 s (319 irreducible k-points) on 4 vCPUs (AMD EPYC).", "Together these used 10 vCPU-minutes."]}}